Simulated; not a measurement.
{"formula": "La5AuGa4", "space_group": "P4/mmm", "property": "plasma frequency and Fermi velocity", "method": {"name": "r²SCAN", "program": "The DFT code and BoltzTraP2 26.3.1", "known_error": "In our tests on 28 metals, its plasma frequencies missed the measured ones by 13% in the median and were mostly too high, most of all in the magnets Fe and FeSn, at 1.7 and 2.6 times the measured."}, "notes": ["BoltzTraP2 interpolated the bands from 220 irreducible k-points. The sums over the Fermi surface are at 300 K, without spin–orbit coupling. The plasma frequency is Drude's, unscreened. All electrons are taken to have one mean free path λ, which isn't calculated. Correlations that make electrons heavier are left out."], "values": {"plasma_frequency_eV": 3.06, "rms_fermi_velocity_1e5_m_per_s": 3.64, "resistivity_times_mean_free_path_1e-16_ohm_m2": 23.5, "lowest_plasma_frequency_eV": 2.33, "highest_plasma_frequency_eV": 3.37, "resistivity_times_mean_free_path_along_best_axis_1e-16_ohm_m2": 20.4, "resistivity_times_mean_free_path_along_worst_axis_1e-16_ohm_m2": 34.0}, "structure": {"cell": {"a": 3.752, "c": 19.048}, "sites": [["La", "1a", 0, 0, 0], ["La", "2g", 0, 0, 0.1992], ["La", "2g", 0, 0, 0.3985], ["Au", "1d", 0.5, 0.5, 0.5], ["Ga", "2h", 0.5, 0.5, 0.0987], ["Ga", "2h", 0.5, 0.5, 0.2994]], "relaxed_in": "r²SCAN", "starting_structure": "a calculated one from the Alexandria database"}, "ground_state": {"method": "r²SCAN", "program": "dft", "energy_above_hull_meV_per_atom": 72, "magnetic_order": "none"}, "notes_on_the_results": {"notes": ["The plasma frequency is 3.37 eV in the ab plane and 2.33 along c, with a root mean square of 3.06. On their own k-mesh, these sums have 0.72 states per eV and atom at the Fermi level.", "The resistivity times λ is 20.4 × 10⁻¹⁶ Ω m² in the ab plane and 34.0 along c, with a harmonic mean of 23.5."]}, "run_times": {"this_property": ["r²SCAN single point with band energies (10 atoms, 162 k-points, bands at 44 k-points): 35 s on 4 vCPUs (AMD EPYC).", "r²SCAN single point with band energies, 4 runs (10 atoms, 162 k-points): from 20 s (bands at 100 k-points) to 36 s (bands at 320 k-points) on 16 vCPUs (AMD EPYC), summing to 1.8 min.", "BoltzTraP2, band interpolation and Boltzmann transport, 3 runs (10 atoms, 10 bands): from 4 s (44 irreducible k-points) to 6 s (220 irreducible k-points) on 4 vCPUs (Intel Xeon), summing to 15 s.", "Together these used 33 vCPU-minutes."]}}